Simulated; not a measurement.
{"formula": "La1.25Gd0.75O3", "space_group": "Ia-3", "property": "random alloy", "of": {"alloy": "(La1-xGdx)2O3", "x": 0.375}, "method": {"name": "r²SCAN on a special quasirandom cell of 40 atoms, at 0 K and without the entropy of mixing; the gap is HSE06's without spin–orbit coupling, from that cell's highest filled level to its lowest empty one", "program": "The DFT code, and icet 4.0 for the arrangement"}, "notes": ["The gap is that of one small arrangement, whose outermost levels may lie on a few atoms, so it can differ in a larger cell.", "r²SCAN can choose the wrong magnetic order for an end member, or give one to a crystal that really has none.", "The distances are means over each shared site's 6 nearest atoms.", "Gd is spread evenly over 2 kinds of site, though real atoms may prefer one."], "structure": {"cell": {"a": 11.16}, "sites": [[{"La": 0.625, "Gd": 0.375}, "8a", 0, 0, 0], [{"La": 0.625, "Gd": 0.375}, "24d", 0.2793, 0, 0.25], ["O", "48e", 0.1017, 0.1407, 0.6289]], "relaxed_in": "r²SCAN", "starting_structure": "one between the relaxed La2O3 and Gd2O3, both begun in the structure of La2O3, which is a calculated one from the Materials Project"}, "values": {"band_gap_eV": 5.01, "mixing_energy_meV_per_atom": 12.3, "interaction_parameter_eV_per_shared_site": 0.131, "formation_energy_eV_per_atom": -3.683, "net_spin_moment_μB_per_atom": null, "mean_sizes_of_spin_moments_in_atomic_spheres_μB": {"Gd": 6.86}, "density_g_per_cm3": 6.49, "volume_Å3_per_atom": 17.37, "volume_above_vegards_law_percent": -0.1, "mean_nearest_neighbour_distances_Å": {"La–O": 2.43, "Gd–O": 2.35}}, "ground_state": {"method": "r²SCAN", "program": "dft", "energy_above_hull_meV_per_atom": 14}, "notes_on_the_results": {"notes": ["The cell's spins were started in the ferrimagnetic order that was found for Gd2O3. No other start was tried, so a lower state may exist, and a real alloy's spins may be disordered. The mixing energy is taken from each end member's own lowest state, which for La2O3 has no moments.", "The cell's net moment of 0.35 μB per atom doesn't count as a value, since it depends on how this one arrangement shares the atoms between the two directions of spin.", "The structure is the supercell's average, in La2O3's symmetry, and the atoms lie up to 0.13 Å from its sites. A learned potential took the relaxation's first steps, and DFT finished it.", "The formation energy is relative to ferromagnetic hcp Gd, double hcp La and O₂ molecules.", "Another structure of this formula, one built by analogy with a form of Gd₃Y₅O₁₂, in space group P1, is level with the crystal, and has nearly the same volume."], "on_the_method": {"known_error": "In our tests on crystals other than halides to which it gave 4 to 6 eV, HSE06 missed 14 measured band gaps by 0.4 eV on average, nearly always too narrow, and 28 edges of absorption by as much, either way."}}, "run_times": {"this_property": ["The learned potential PET-MAD, first guess at the structure, which DFT may not use (40 atoms): 15 s on 4 vCPUs (AMD EPYC).", "r²SCAN single point, 61 runs: from 11 s (40 atoms, 4×4×4 k-mesh) to 2.2 min (40 atoms, 4×4×4 k-mesh, spin-polarised) on 16 vCPUs (AMD EPYC), summing to 31 min.", "r²SCAN single point (40 atoms, 16 k-points, spin-polarised, light settings): 38 s on 4 vCPUs (AMD EPYC).", "r²SCAN relaxation, 3 runs (40 atoms): from 13 s (3×3×3 k-mesh, 6 steps) to 71 s (18 k-points, spin-polarised, 5 steps) on 16 vCPUs (AMD EPYC), summing to 1.7 min.", "r²SCAN single point with band energies, 7 runs (40 atoms): from 12 s (3×3×3 k-mesh, bands at 19 k-points) to 3.9 min (4×4×4 k-mesh, bands at 80 k-points, spin-polarised) on 16 vCPUs (AMD EPYC), summing to 10 min.", "The learned potential PET-OMat, first guess at the structure, which DFT may not use (40 atoms): 12 s on 4 vCPUs (AMD EPYC).", "The learned potential PET-OMat, relaxations of the shaken end members, with the choice of their supercell (40 atoms): 27 s on 4 vCPUs (AMD EPYC).", "icet and the learned potential PET-OMat, search for a special quasirandom structure, and its relaxation to start DFT from (40 atoms): 38 s on 4 vCPUs (AMD EPYC).", "HSE06 single point with band energies (40 atoms, 8 k-points, bands at 2 k-points, spin-polarised): 2.2 min on 32 vCPUs (AMD EPYC).", "Together these used 13 vCPU-hours.", "Its runs, timed or not, include those on its pure end members."]}}